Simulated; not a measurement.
{"formula": "TiNiZn3", "space_group": "Pm-3m", "property": "plasma frequency and Fermi velocity", "method": {"name": "r²SCAN", "program": "The DFT code and BoltzTraP2 26.3.1", "known_error": "In our tests on 28 metals, its plasma frequencies missed the measured ones by 13% in the median and were mostly too high, most of all in the magnets Fe and FeSn, at 1.7 and 2.6 times the measured."}, "notes": ["BoltzTraP2 interpolated the bands from 56 irreducible k-points. The sums over the Fermi surface are at 300 K, without spin–orbit coupling. The plasma frequency is Drude's, unscreened. All electrons are taken to have one mean free path λ, which isn't calculated. Correlations that make electrons heavier are left out."], "values": {"plasma_frequency_eV": 2.84, "rms_fermi_velocity_1e5_m_per_s": 3.27, "resistivity_times_mean_free_path_1e-16_ohm_m2": 21.0}, "structure": {"cell": {"a": 5.895}, "sites": [["Ti", "3c", 0, 0.5, 0.5], ["Ni", "3d", 0.5, 0, 0], ["Zn", "1b", 0.5, 0.5, 0.5], ["Zn", "8g", 0.2245, 0.2245, 0.2245]], "relaxed_in": "r²SCAN", "starting_structure": "a calculated one from the Alexandria database"}, "ground_state": {"method": "r²SCAN", "program": "dft", "energy_above_hull_meV_per_atom": 19, "magnetic_order": "none"}, "notes_on_the_results": {"notes": ["On their own k-mesh, these sums have 0.39 states per eV and atom at the Fermi level."]}, "run_times": {"this_property": ["r²SCAN single point with band energies, 2 runs (15 atoms, 256 k-points): 18 s (bands at 28 k-points) and 31 s (bands at 56 k-points) on 4 vCPUs (Intel Xeon).", "r²SCAN single point with band energies (15 atoms, 256 k-points, bands at 320 k-points): 33 s on 16 vCPUs (Intel Xeon).", "BoltzTraP2, band interpolation and Boltzmann transport, 2 runs (15 atoms, 7 bands): 3 s (28 irreducible k-points) and 3 s (56 irreducible k-points) on 4 vCPUs (Intel Xeon).", "Together these used 12 vCPU-minutes."]}}